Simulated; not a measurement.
{"formula": "Zr6GaBi", "space_group": "Pm-3", "property": "plasma frequency and Fermi velocity", "method": {"name": "r²SCAN", "program": "The DFT code and BoltzTraP2 26.3.1", "known_error": "In our tests on 28 metals, its plasma frequencies missed the measured ones by 13% in the median and were mostly too high, most of all in the magnets Fe and FeSn, at 1.7 and 2.6 times the measured."}, "notes": ["BoltzTraP2 interpolated the bands from 195 irreducible k-points. The sums over the Fermi surface are at 300 K, without spin–orbit coupling. The plasma frequency is Drude's, unscreened. All electrons are taken to have one mean free path λ, which isn't calculated. Correlations that make electrons heavier are left out.", "These are the figures of the magnetic order that is given, and can change much with that order."], "caution": "The crystal's structure or ground state is in some doubt; see the notes after the results.", "values": {"plasma_frequency_eV": 3.47, "rms_fermi_velocity_1e5_m_per_s": 3.43, "resistivity_times_mean_free_path_1e-16_ohm_m2": 14.7, "spin_polarisation_of_current_percent": 23}, "structure": {"cell": {"a": 5.602}, "sites": [["Zr", "6f", 0.2433, 0, 0.5], ["Ga", "1a", 0, 0, 0], ["Bi", "1b", 0.5, 0.5, 0.5]], "relaxed_in": "r²SCAN", "starting_structure": "a calculated one from the Alexandria database"}, "ground_state": {"method": "r²SCAN", "program": "dft", "energy_above_hull_meV_per_atom": 114, "magnetic_order": "ferromagnetic"}, "notes_on_the_results": {"notes": ["The mean plasma frequency is 2.72 eV for the majority spin and 2.15 eV for the minority spin, which add in squares. In these sums the two spins have 0.47 and 0.39 states per eV and atom, with root-mean-square velocities of 3.65 and 3.15 × 10⁵ m/s. With one relaxation time, the current's spin polarisation is 23%, in favour of the majority spin.", "The remaining notes are on the crystal's structure and ground state.", "DFT often gives a metal weak moments that the real one lacks, so this one's may not be real."]}, "run_times": {"this_property": ["r²SCAN single point with band energies, 5 runs (8 atoms, 500 k-points, spin-polarised): from 9 s (bands at 88 k-points) to 63 s (bands at 320 k-points) on 16 vCPUs, summing to 2.2 min.", "BoltzTraP2, band interpolation and Boltzmann transport, 3 runs (8 atoms, 15 bands): from 4 s (35 irreducible k-points) to 5 s (195 irreducible k-points) on 4 vCPUs (AMD EPYC), summing to 14 s.", "Together these used 36 vCPU-minutes."]}}